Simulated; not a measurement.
{"formula": "La6GeP4", "space_group": "Cmcm", "property": "relaxed structure and formation energy", "method": {"name": "r²SCAN+rVV10", "program": "dft"}, "notes": ["A learned potential took the relaxation's first steps, and DFT finished it. No distortion of lower symmetry was looked for, except any that an order of spins or orbitals brings, so the crystal may be unstable against one.", "The states at the Fermi level are averaged over about 0.1 eV.", "A label such as La1 counts that element's sites, in the structure's order.", "The formation energy is relative to double hcp La, diamond Ge and black P (measured enthalpies usually start from red P or else from white P, which lies higher).", "Our list of phases has no other structure of this formula, so none was compared."], "structure": {"cell": {"a": 4.272, "b": 13.966, "c": 21.511}, "sites": [["La", "4a", 0, 0, 0], ["La", "4c", 0, 0.1804, 0.25], ["La", "8f", 0, 0.2751, 0.5826], ["La", "8f", 0, 0.4531, 0.1641], ["Ge", "4c", 0, 0.8377, 0.25], ["P", "8f", 0, 0.0897, 0.1271], ["P", "8f", 0, 0.3623, 0.043]], "relaxed_in": "r²SCAN+rVV10", "before_relaxation": {"source": "a calculated one from the Alexandria database", "space_group": "Cmcm", "cell": {"a": 4.277, "b": 13.999, "c": 21.454}, "sites": [["La", "4a", 0, 0, 0], ["La", "4c", 0, 0.1834, 0.25], ["La", "8f", 0, 0.2746, 0.5826], ["La", "8f", 0, 0.4533, 0.1627], ["Ge", "4c", 0, 0.8382, 0.25], ["P", "8f", 0, 0.0898, 0.1281], ["P", "8f", 0, 0.3623, 0.0427]]}}, "values": {"formation_energy_eV_per_atom": -1.538, "energy_above_hull_meV_per_atom": 3, "cohesive_energy_eV_per_atom": 5.5, "band_gap_eV": 0.0, "states_at_fermi_level_per_eV_per_atom": 0.31, "unenhanced_sommerfeld_coefficient_mJ_per_K2_per_mol_of_atoms": 0.73, "density_g_per_cm3": 5.33, "volume_Å3_per_atom": 29.17, "magnetic_order": "antiferromagnetic", "kind_of_order_is_decided_in_this_method": true, "net_moment_μB_per_formula_unit": 0.0, "dimensions_of_bonding": 3, "is_polar": false, "nearest_neighbours_Å": {"La–P": 2.9, "La–Ge": 3.06}, "neighbours": {"La1": "6 P (2 at 3.01 and 4 at 3.02 Å) [LaP₆ octahedron]", "La2": "2 P at 2.93 Å and 2 Ge at 3.06 Å [LaP₂Ge₂, with angles of 88, 108 and 129°]", "La3": "5 P (1 at 2.96, 2 at 2.99 and 2 at 3.01 Å) and 1 Ge at 3.93 Å [LaP₅ square pyramid]", "La4": "3 P (1 at 2.90 and 2 at 2.97 Å), 2 Ge at 3.25 Å and 1 La at 3.69 Å", "Ge": "8 La (2 at 3.06, 4 at 3.25 and 2 at 3.93 Å)", "P1 and P2": "6 La at 2.90 to 3.02 Å"}, "lowest_mixture_of_other_formulas": [{"formula": "La7GeP5", "space_group": "Cmcm", "share_of_atoms": 0.946, "formation_energy_eV_per_atom": -1.586, "structure_is_from": "Alexandria"}, {"formula": "La4Ge3", "space_group": "I-43d", "share_of_atoms": 0.042, "formation_energy_eV_per_atom": -0.979, "structure_is_by_analogy": true}, {"formula": "La", "share_of_atoms": 0.012}], "energy_above_that_mixture_meV_per_atom": 3}, "notes_on_the_results": {"notes": ["The hull is built from a list of measured and predicted phases of these elements, in the same method. Most of those were relaxed by a learned potential and then loosely by DFT, which in a few left the potential's cell as it was. Unlike the crystal, the competing phases and elements weren't searched for opposed orders of spins that no one atom holds, which could lower some of them.", "Through its 2 to 6 P, each La shares edges with 0 to 12 La, and corners with 6 to 10 La (La–P–La 91 to 179°). That count leaves out Ge.", "The relaxed crystal is itself among the listed phases, one from Alexandria.", "Each spin is spread over several atoms or lies between them. The spin density's absolute value adds up to 0.88 μB per formula unit, and the moments within atomic spheres, without their signs, to 0.21. The state that counts as parallel spins has a net moment of 0.78 μB per formula unit. DFT often gives a metal weak moments that the real one lacks, so this one's may not be real.", "Another opposed order of its spins, which wasn't relaxed, may lie as low, and would have somewhat different moments and bands."], "on_the_method": {"known_error": "On compounds with a large volume per atom in our tests, it missed measured formation enthalpies by 0.06 eV per atom and volumes by 1.7% on average. Its competing phases and elements may have used any of our builds. Put on one zero, their energies agreed within 0.13 meV per atom in nine of ten, but about one magnetic run in fifty ended in another state."}}, "run_times": {"relaxation_and_ground_state": ["The learned potential PET-MAD, first guess at the structure, which DFT may not use (22 atoms): 14 s on 4 vCPUs (AMD EPYC).", "r²SCAN+rVV10 single point, 11 runs: from 11 s (22 atoms, 54 k-points, light settings) to 65 s (22 atoms, 160 k-points, spin-polarised) on 16 vCPUs (AMD EPYC), summing to 6.2 min.", "r²SCAN+rVV10 relaxation, 2 runs (22 atoms, 96 k-points, 5 steps): 37 s and 71 s (spin-polarised) on 16 vCPUs (AMD EPYC).", "r²SCAN+rVV10 single point, 26 runs (spin-polarised): from 18 s (22 atoms, 40 k-points, light settings) to 12 min (22 atoms, 384 k-points) on 16 vCPUs (Intel Xeon), summing to 45 min.", "r²SCAN+rVV10 single point with band energies (22 atoms, 160 k-points, bands at 86 k-points, spin-polarised): 8.7 min on 16 vCPUs (Intel Xeon).", "Together these used 16 vCPU-hours."]}}